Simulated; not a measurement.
{"formula": "LiNH2", "space_group": "I-4", "property": "lattice thermal conductivity", "of": {"temperature_K": 600}, "method": {"name": "the phonons' Boltzmann equation with three-phonon, four-phonon and isotope scattering, and wave-like tunnelling between branches, on forces from r²SCAN", "program": "The DFT code, phono3py 4.13 and FourPhonon 1.3, with our own scripts for the force constants", "known_error": "In our tests near 300 K, some in PBEsol, crystals that were too anharmonic for this method or had imaginary modes came out at 0.3 to 4 times the measured value."}, "notes": ["An element's sites are numbered in the order in which the structure lists them.", "Wavevectors q are in the reciprocal axes of the conventional cell.", "The remaining notes are on the crystal's structure and ground state.", "The gap in r²SCAN is typically 20 to 30% too narrow, by our tests."], "caution": "Some of these results are doubtful; see the notes after them.", "values": {"conductivity_W_per_m_K": null}, "structure": {"cell": {"a": 4.942, "c": 10.257}, "sites": [["Li", "2a", 0, 0, 0], ["Li", "2c", 0, 0.5, 0.25], ["Li", "4e", 0, 0, 0.2435], ["N", "8g", 0.2309, 0.255, 0.1341], ["H", "8g", 0.0836, 0.3325, 0.6248], ["H", "8g", 0.1099, 0.7292, 0.4412]], "relaxed_in": "r²SCAN", "starting_structure": "a measured one, of the deuterated compound, from the Crystallography Open Database"}, "ground_state": {"method": "r²SCAN", "program": "dft", "energy_above_hull_meV_per_atom": 0, "magnetic_order": "none"}, "notes_on_the_results": {"notes": ["The conductivity isn't settled, since in displacements as large as thermal motion's at 600 K the cubic forces are 31.9% of the harmonic ones, and we trust force constants of the lattice at rest only up to 30%. The fitted force constants give no imaginary phonon.", "Its phonons' widths are on average 99.4% of their frequencies, counting none as over 100%, where we trust this perturbation theory only up to 8%. Without four-phonon scattering, whose calculated rates are unsure once they are so high, the mean width would be 13.8%. The solution itself came to 3.14 W/(m K), as a mean over directions. That and the figures below may be far off, and count as no values. In our tests, crystals that were too anharmonic mostly came out at 0.4 to 0.9 times their measured conductivities, but CuI at 4 times. The force constants were fitted to the forces in 86 randomly displaced supercells, with Born charges found by perturbation theory with r²SCAN.", "By direction, the solution came to 3.44 W/(m K) in the plane of a and b, and 2.54 along c.", "The heat capacity is 3.82 MJ/(m³ K). In displacements as large as classical thermal motion's, the cubic forces are 32% of the harmonic ones. The strongest bonds set that figure, which says little of a loosely held atom. Over all the modes, most of which carry little heat, the phonons' widths are on average 99.4% of their frequencies, and would be 13.8% without four-phonon scattering. Four-phonon collisions make 96% of the scattering of those that carry the heat.", "Half of the heat is carried by phonons below 65 cm⁻¹, and nine tenths below 220, in a spectrum that reaches 3505 and whose widest gap runs from 1586 to 3427. Half is carried by free paths of over 0.15 nm, in modes that hold 0.37% of the heat capacity. Half is carried by phonons that are faster than 3.6 km/s, and half by those that live longer than 0.04 ps. These medians follow whichever modes still carry the heat, so more scattering can raise them.", "By frequency, in steps of 100 cm⁻¹ from zero, the shares of the heat are 80, 8, 5, 1, 1 and 2%, with 3% above 600. By branch, counted from the lowest at each wavevector, the first 6 carry 28, 31, 26, 1, 1 and 1%, and the other 42 together 12%.", "These are the 8 modes with the largest shares of the heat on this mesh of 486 wavevectors, each with its number of equivalent wavevectors, its frequency, speed and lifetime, and their joint share: branch 3 at q = (1/9, 0, 0), ×4, 47 cm⁻¹, 6.0 km/s, 0.10 ps, 8.3%; branch 1 at q = (1/9, 0, 0), ×4, 26 cm⁻¹, 3.6 km/s, 0.29 ps, 8.1%; branch 2 at q = (1/9, 0, 0), ×4, 32 cm⁻¹, 4.1 km/s, 0.20 ps, 7.6%; branch 3 at q = (1/9, 0, 1/3), ×8, 81 cm⁻¹, 5.7 km/s, 0.04 ps, 6.0%; branch 3 at q = (0, 0, 1/3), ×2, 67 cm⁻¹, 6.1 km/s, 0.06 ps, 3.8%; branch 2 at q = (1/9, 1/9, 0), ×4, 39 cm⁻¹, 3.5 km/s, 0.13 ps, 3.2%; branch 1 at q = (1/9, 1/9, 0), ×4, 38 cm⁻¹, 3.6 km/s, 0.12 ps, 3.1%; branch 3 at q = (1/9, 1/9, 0), ×4, 68 cm⁻¹, 6.1 km/s, 0.04 ps, 2.9%. The modes nearest Γ also stand for the longer waves that the mesh misses, so their shares, and those of the lowest frequencies, depend on the mesh. The four-phonon rates are sampled at random, so the lifetime and share of a mode that is scattered mostly that way can be far off.", "It would be 27% higher without four-phonon scattering, the same with one isotope of each element, and the same by relaxation times. Tunnelling between modes gives 99% of it, or 3.1 W/(m K), which is left out of the shares of the heat above. In grains of 100 nm, whose walls scatter every phonon, it is 3.14 W/(m K), or 100% as much. That includes 3.1 W/(m K) of tunnelling, which was calculated again with the walls' scattering added to the modes' widths. Of the heat in those grains, tunnelling aside, half is carried below 65 cm⁻¹ and nine tenths below 220, and the lowest three branches carry 85%. With tunnelling, the conductivity within such a grain is 3.44 W/(m K) along a, 3.44 along b and 2.54 along c. Tunnelling isn't calculated again for the mean values without four-phonon scattering and with one isotope of each element, but is held at 3.1 W/(m K).", "By the fitted force constants, the lowest optical mode at Γ is 126 cm⁻¹, with 47% of its kinetic energy on H (31% on H1 and 17% on H2), 34% on N and 19% on Li (17% on Li3); and the lowest mode of the waves that double the cell, at the zone-boundary point q = (0, 0, 1), is 86 cm⁻¹, moving the atoms mostly perpendicular to c, with 54% of its kinetic energy on N, 32% on Li (21% on Li3) and 14% on H. A mode can be low because its atoms are heavy, so these shares needn't show which atom is held most loosely.", "At 600 K its phonons are strongly damped. Heat then also shifts their frequencies, which is left out, and can change the value by a third or more. The widths and the four-phonon share may be too high, and the conductivity too low, since the crystal has stiff bonds, with phonons up to 3505 cm⁻¹, and where such bonds swing, as in a molecular ion, this method can overstate four-phonon scattering. Hydrogen's zero-point motion is large, and its effect on the force constants is left out. In our test, r²SCAN gave LiH 1.5 times its measured conductivity, and NaH 3 times a pressed pellet's.", "A separate calculation of its harmonic spectrum, by frozen waves, found no imaginary mode at its own wavevectors.", "The remaining notes are on the crystal's structure and ground state.", "Only estimates put some other structures of this formula higher, so one may still be lower. They rest partly on a stored DFT result in the DFT code's r²SCAN+rVV10, shifted by a fit to the scale of the DFT code's r²SCAN, and partly on structures that a learned potential relaxed, and DFT didn't."]}, "run_times": {"this_property": ["Drawing of randomly displaced supercells: 2 s on 4 vCPUs (AMD EPYC).", "r²SCAN single point, 50 runs: from 4 s to 8 s (both of those: 80 atoms, 2×2×2 k-mesh) on 16 vCPUs (AMD EPYC), summing to 5.1 min.", "r²SCAN single point, 40 runs: from 6 s (48 atoms, 2×2×2 k-mesh) to 14 s (64 atoms, 2×2×2 k-mesh) on 4 vCPUs, summing to 6.5 min.", "r²SCAN DFPT permittivity and Born charges with their ground state (16 atoms, 75 k-points, further k-points of its own for the field's response): 8 s on 16 vCPUs (AMD EPYC).", "phono3py and FourPhonon, phonon Boltzmann transport with three-phonon scattering and randomly sampled four-phonon processes, after a fit of force constants to given forces (16 atoms, 486 three-phonon q-points): 6.8 min on 16 vCPUs (AMD EPYC).", "Together these used 3.6 vCPU-hours."]}}